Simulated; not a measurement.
{"formula": "La4Zn2In", "space_group": "R-3m", "property": "a calculation that gave no result", "of": {"calculation": "the spins' linear response", "settings": {"transition": "Néel", "functional": "r2SCAN"}}, "method": {"name": "the spins' linear response, for the crystal as relaxed in r²SCAN", "program": "dft"}, "caution": "The crystal's structure or ground state is in some doubt; see the notes after the results.", "structure": {"cell": {"a": 5.307, "c": 25.651}, "sites": [["La", "6c", 0, 0, 0.1336], ["La", "6c", 0, 0, 0.3857], ["Zn", "6c", 0, 0, 0.2562], ["In", "3a", 0, 0, 0]], "relaxed_in": "r²SCAN", "starting_structure": "a calculated one from the Alexandria database"}, "ground_state": {"method": "r²SCAN", "program": "dft", "energy_above_hull_meV_per_atom": 95, "magnetic_order": "antiferromagnetic", "kind_of_order_is_decided_in_this_method": false}, "notes_on_the_results": {"notes": ["The calculation in r²SCAN gave no ordering temperature. The response couldn't be completed, as happens where a moment dies on the finer mesh or the state is unstable, so there are no values.", "The remaining notes are on the crystal's structure and ground state.", "The magnetic order is undecided, since the lowest states are too close to rank with confidence. DFT often gives a metal weak moments that the real one lacks, so this one's may not be real."]}, "run_times": {"this_calculation": ["r²SCAN single point (14 atoms, 49 k-points, spin-polarised, light settings): 29 s on 4 vCPUs (Intel Xeon).", "r²SCAN single point with exchange couplings, stopped by an error (14 atoms, 256 k-points, spin-polarised): 47 s on 32 vCPUs (AMD EPYC).", "Together these used 27 vCPU-minutes."]}}